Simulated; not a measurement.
{"formula": "Ba8Au2S", "space_group": "C2/m", "property": "magnetic ground state among collinear orders", "method": {"name": "r²SCAN", "program": "dft", "known_error": "On metals with no moment on V to Ni or in an f shell in our tests, it told rightly whether a magnet has a net moment or is an antiferromagnet in 4 of 7, gave moments to 7 of 18 that have no magnetic order, and made weak magnets' moments several times too large. Its competing phases and elements may have used any of our builds. Put on one zero, their energies agreed within 0.13 meV per atom in nine of ten, but about one magnetic run in fifty ended in another state."}, "notes": ["The moments are spins alone, and a site's is that within a sphere whose radius is about 0.4 of its atom's shortest bond.", "A label such as Ba1 counts that element's sites, in the structure's order.", "The values with spin–orbit coupling rest on a further run, with no atom moved and the spins started along c. All the others leave it out.", "The polarisation is averaged over about 0.1 eV.", "r²SCAN can give a metal moments that are too large, or that the real one lacks, and can choose the wrong order."], "caution": "Some of these results are doubtful; see the notes after them.", "structure": {"cell": {"a": 14.749, "b": 11.059, "c": 6.91, "beta": 90.43}, "sites": [["Ba", "4i", 0.1731, 0, 0.7457], ["Ba", "4i", 0.3852, 0, 0.2618], ["Ba", "8j", 0.1009, 0.2051, 0.2398], ["Au", "4i", 0.3943, 0, 0.7634], ["S", "2a", 0, 0, 0]], "relaxed_in": "r²SCAN", "starting_structure": "a calculated one from the Alexandria database"}, "values": {"magnetic_order": "ferromagnetic", "kind_of_order_is_decided_in_this_method": false, "net_moment_μB_per_formula_unit": 1.79, "magnetisation_T": 0.037, "site_moments_μB": {"Ba1": 0.07, "Ba3": 0.06, "Au": -0.04, "S": 0.03}, "spin_polarisation_at_fermi_level_percent": 7, "with_spin_orbit": {"net_spin_moment_μB_per_formula_unit": 1.92}, "without_it_on_the_same_k_points": {"net_spin_moment_μB_per_formula_unit": 1.9}, "list_of_orders": [{"order": "parallel spins", "energy_meV_per_magnetic_atom": 0}, {"order": "parallel spins with another filling of the orbitals", "energy_meV_per_magnetic_atom": 9.9}, {"order": "no moments", "energy_meV_per_magnetic_atom": 95}]}, "ground_state": {"method": "r²SCAN", "program": "dft", "energy_above_hull_meV_per_atom": 72}, "notes_on_the_results": {"notes": ["A rougher run with slight opposed spins ended close enough in energy to parallel spins that those may not be the lowest, so the kind of order isn't decided.", "By their coarse meshes of k-points, the list's energies can be several meV off.", "This is the lowest state found from seven collinear starts. The list's distances and energies, per Au, are from rougher runs with fewer k-points, on the structure relaxed from parallel spins. With the two compared states relaxed and with the full k-points, the best other state lies 85 meV per Au higher. Most of the moment lies outside the spheres of the atoms that count as magnetic, so these energies aren't couplings between those atoms' spins. The list leaves out further states, from +13.8 up. One rougher run, whose opposed spins are slight within the atomic spheres, ended 11.4 meV per Au above parallel spins, and isn't counted among the other states. So parallel spins may lead by less or not at all."]}}